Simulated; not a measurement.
{"formula": "CuAgIn", "space_group": "Ima2", "property": "optical response and colour of a metal", "method": {"name": "r²SCAN", "program": "dft", "known_error": "In our tests on 21 metals, its reflectance near 633 nm missed the measured one by 4 percentage points in the median, but by 19 to 28 in copper, TiN and AuAl₂, and in an earlier test by 38 in VN."}, "notes": ["The spectrum is that of independent particles, without local fields or spin–orbit coupling. The free electrons' damping isn't calculated, but taken as 0.1 eV. The transitions between bands are smeared by 0.1 eV, and their lifetimes, which would smooth peaks and dips, are left out.", "A reflectance is a flat surface's at normal incidence, and the colour is that of its mirror reflection in daylight. They and ε are means over polarisations. The film is free-standing and has that mean ε, and the sunlight is AM1.5G. The sphere is far smaller than the wavelength, and a value for a range is a mean over photon energy.", "r²SCAN puts the filled d bands of Cu and Ag too high, so any transitions from them begin too low, in a true metal by some tenths of an eV.", "The lowest plasmon is taken as the first energy at which ε₁ rises through zero with an ε₂ under 2, or under 5 if that zero is sharp. The strongest peak of energy loss can lie far higher. Over 8 eV ε₁ often grazes zero, so the plasmon can be many eV wide, and another zero could have counted. Its energy hasn't been tested against measurement."], "values": {"unscreened_plasma_energy_of_free_electrons_eV": 6.06, "least_unscreened_plasma_energy_over_polarisations_eV": 4.91, "polarisation_of_plasmon_and_onset": "along c", "lowest_plasmon_eV": 10.62, "interband_onset_eV": null, "reflectance_percent": {"450 nm": 76, "550 nm": 75, "633 nm": 75, "650 nm": 75}, "permittivity_at_633_nm": {"ε1": -23, "ε2": 26}, "interband_ε2": {"0.5 eV": 22, "0.75 eV": 69, "1 eV": 58, "1.25 eV": 50, "1.5 eV": 48, "2 eV": 25, "3 eV": 7.4, "5 eV": 3.8}, "plasmonic_quality_−ε1/ε2_at_633_nm": 0.87, "colour_CIELAB": {"L*": 90, "a*": 0, "b*": 0, "C*": 0}, "sunlight_absorbed_by_an_opaque_piece_percent": 25, "daylight_through_a_10_nm_film_percent": 17, "width_of_hyperbolic_range_eV": 0.0, "absorption_of_a_small_sphere_in_water_um2_per_um3": {"400 to 700 nm": 11, "700 to 1350 nm": 2.6}, "mean_interband_ε2_from_800_to_2500_nm": 54}, "structure": {"cell": {"a": 5.201, "b": 5.569, "c": 7.123}, "sites": [["Cu", "4a", 0, 0, 0], ["Ag", "4b", 0.25, 0.1318, 0.3277], ["In", "4b", 0.25, 0.645, 0.1812]], "relaxed_in": "r²SCAN", "starting_structure": "a calculated one from the Alexandria database"}, "ground_state": {"method": "r²SCAN", "program": "dft", "energy_above_hull_meV_per_atom": 67, "magnetic_order": "none"}, "notes_on_the_results": {"notes": ["The free electrons' plasma energy is 6.06 eV (5.9 along a, 4.9 along b and 7.1 along c). The plasmon is given for light polarised along c, where the crystal conducts best. With the transitions between bands, the lowest plasmon lies at 10.62 eV, where that polarisation's ε₁ rises through zero and ε₂, with the free electrons' part, is 1.3.", "Up to 8 eV, the mean ε₂ of the transitions between bands has a local peak of 66 at 0.8 eV. For light polarised along c, the ε₂ of the transitions between bands is already over 1 at 0.3 eV, the lowest energy that is looked at, so no onset is given. A clear window, in which it stays under 1 just above the plasmon, is looked for only where the plasmon lies under 5 eV.", "At 633 nm, by axis, ε is −28 + 24i along a, −28 + 33i along b and −12 + 22i along c. Depending on the polarisation, it reflects 80% along a, 78% along b and 68% along c, a contrast of 13 points by the unrounded values.", "The absorption of a small sphere of it in water has no strong, clear peak between 0.5 and 5 eV, but rises to 141 μm² per μm³ by 5 eV. The sphere's plasmon needs ε₁ near −3.5 and a small ε₂.", "From 0.51 eV to 1.32 eV, ε₁ is negative for one polarisation and positive for another. But to count as hyperbolic it has to be larger in size than ε₂ in both, and no such range is 0.05 eV wide. Within that stretch it comes nearest at 0.60 eV, where ε is −6.2 + 67i along a, 34 + 56i along b and −73 + 69i along c.", "The remaining notes are on the crystal's structure and ground state.", "The crystal's relaxation began in space group Cc with 6 atoms in the primitive cell, and ended within 0.03 Å of the higher symmetry of space group Ima2."]}, "run_times": {"this_property": ["r²SCAN single point with independent-particle optics (6 atoms, 576 k-points, 288-point k-mesh for the optics, 84 bands, k·p interpolation between the k-points): 1.9 min on 4 vCPUs (AMD EPYC)."]}}